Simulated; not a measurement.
{"formula": "CsC4O3N2H4I", "space_group": "P-1", "property": "electric field gradients and quadrupole couplings", "method": {"name": "r²SCAN", "program": "dft", "known_error": "In our tests on 74 crystals, 83 quadrupole couplings of various elements lay typically 10% from the measured ones, and within 25% four times in five, though small ones can be far off."}, "notes": ["The gradients are for atoms at rest. Vzz is the tensor's principal value of largest size. A coupling is the size of eQVzz/h, for the isotope's tabulated quadrupole moment Q (Stone, IAEA, INDC(NDS)-0833, 2021). A site's number counts its element's sites in the structure's order.", "Spin–orbit coupling is left out, which can move the gradients at and beside I. In our tests it moved some heavy elements' by next to nothing, and Bi's in Bi₂Se₃ by over half.", "Our tests had no ²H, and no ¹⁴N in a molecule. Where water or a CH₃, NH₃ or NH₄ group turns, a measured coupling is an average, and can be far smaller.", "The remaining notes are on the crystal's structure and ground state.", "The gap in r²SCAN is typically 20 to 30% too narrow, by our tests.", "With spin–orbit coupling a gap in r²SCAN is usually too narrow, so it needn't be nearer the real one than the gap without."], "caution": "Some of these results are doubtful; see the notes after them.", "values": {"sites": {"Cs": {"Vzz_1e21_V_per_m2": 3.32, "asymmetry": 0.56, "isotope": "133Cs", "quadrupole_coupling_size_MHz": 0.275, "highest_NQR_line_MHz": 0.057}, "C1": {"Vzz_1e21_V_per_m2": 3.87, "asymmetry": 0.61}, "C2": {"Vzz_1e21_V_per_m2": 1.0, "asymmetry": 0.88}, "C3": {"Vzz_1e21_V_per_m2": 2.64, "asymmetry": 0.64}, "C4": {"Vzz_1e21_V_per_m2": 4.03, "asymmetry": 0.55}, "O1": {"Vzz_1e21_V_per_m2": -15.5, "asymmetry": 0.11, "isotope": "17O", "quadrupole_coupling_size_MHz": 9.6, "highest_NQR_line_MHz": 2.87}, "O2": {"Vzz_1e21_V_per_m2": -14.6, "asymmetry": 0.3, "isotope": "17O", "quadrupole_coupling_size_MHz": 9.06, "highest_NQR_line_MHz": 2.67}, "O3": {"Vzz_1e21_V_per_m2": -14.3, "asymmetry": 0.28, "isotope": "17O", "quadrupole_coupling_size_MHz": 8.82, "highest_NQR_line_MHz": 2.61}, "N1": {"Vzz_1e21_V_per_m2": -6.47, "asymmetry": 0.38, "isotope": "14N", "quadrupole_coupling_size_MHz": 3.2, "highest_NQR_line_MHz": 2.7}, "N2": {"Vzz_1e21_V_per_m2": -6.33, "asymmetry": 0.44, "isotope": "14N", "quadrupole_coupling_size_MHz": 3.13, "highest_NQR_line_MHz": 2.69}, "H1": {"Vzz_1e21_V_per_m2": 2.66, "asymmetry": 0.07, "isotope": "2H", "quadrupole_coupling_size_MHz": 0.184, "highest_NQR_line_MHz": 0.141}, "H2": {"Vzz_1e21_V_per_m2": 2.88, "asymmetry": 0.18, "isotope": "2H", "quadrupole_coupling_size_MHz": 0.199, "highest_NQR_line_MHz": 0.158}, "H3": {"Vzz_1e21_V_per_m2": 2.69, "asymmetry": 0.21, "isotope": "2H", "quadrupole_coupling_size_MHz": 0.186, "highest_NQR_line_MHz": 0.149}, "H4": {"Vzz_1e21_V_per_m2": 2.56, "asymmetry": 0.06, "isotope": "2H", "quadrupole_coupling_size_MHz": 0.177, "highest_NQR_line_MHz": 0.136}, "I": {"Vzz_1e21_V_per_m2": 5.85, "asymmetry": 0.32, "Vzz_axis": "towards a neighbouring H", "isotope": "127I", "quadrupole_coupling_size_MHz": 97.4, "highest_NQR_line_MHz": 28.7}}}, "structure": {"cell": {"a": 7.363, "b": 7.589, "c": 9.414, "alpha": 110.54, "beta": 101.26, "gamma": 95.92}, "sites": [["Cs", "2i", 0.1745, 0.4053, 0.289], ["C", "2i", 0.2413, 0.9198, 0.6582], ["C", "2i", 0.33, 1.0003, 0.8307], ["C", "2i", 0.359, 0.2279, 0.6487], ["C", "2i", 0.3866, 0.2132, 0.9063], ["O", "2i", 0.1521, 0.7568, 0.5882], ["O", "2i", 0.393, 0.3219, 0.5721], ["O", "2i", 0.4291, 0.2981, 0.0491], ["N", "2i", 0.2764, 0.037, 0.5801], ["N", "2i", 0.3973, 0.3097, 0.8097], ["H", "2i", 0.2411, 0.9489, 0.8935], ["H", "2i", 0.233, 0.9807, 0.4596], ["H", "2i", 0.4538, 0.454, 0.8598], ["H", "2i", 0.4603, 0.9427, 0.8461], ["I", "2i", 0.1328, 0.8417, 0.1605]], "relaxed_in": "r²SCAN", "starting_structure": "a measured one from the Crystallography Open Database"}, "ground_state": {"method": "r²SCAN", "program": "dft", "energy_above_hull_meV_per_atom": 79, "magnetic_order": "none"}, "notes_on_the_results": {"notes": ["By Löwdin's projections, I's p orbital along the axis of Vzz holds 1.84 electrons, and the two across it 1.88 each on average. These counts move charge from anions to cations, so they compare only between sites with like neighbours, and to about 0.03 electron. In our tests an imbalance of under 0.2 electron followed the gradient poorly.", "Where the asymmetry is near 1, Vzz's sign and axis say little."]}, "run_times": {"this_property": ["r²SCAN single point with electric field gradients (30 atoms, 100 k-points): 19 s on 16 vCPUs (AMD EPYC).", "r²SCAN single point (30 atoms, 100 k-points): 28 s on 16 vCPUs (AMD EPYC).", "Together these used 13 vCPU-minutes."]}}